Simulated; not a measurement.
{"reaction": "AlH2(OiPr) → AlH3 + Me2CO", "what": "β-Hydride elimination from OiPr in dihydrido(isopropoxo)aluminium, in the gas", "ligands": {"OiPr": "isopropoxo"}, "about": "Each species is calculated as one uncharged molecule in vacuum, in its lowest form found, whatever its form in a real solid, liquid or vapour. Molecules are chosen to fill series, and some have never been made.", "series": ["β-Hydride elimination from OiPr in MH2(OiPr), in the gas", "β-Hydride elimination from X in AlH2X, in the gas", "β-Hydride elimination from OiPr in Al(OiPr)Z2, in the gas"], "method": {"program": "The DFT code, in Gaussian basis sets, with all electrons and scalar relativity (X2C).", "structures": "Shapes, conformers and spins were searched with the learned potential OrbMol-v2. The lowest few of each spin were then relaxed in PBE0-D3(BJ), which also gave the harmonic vibrations. That used x2c-TZVPPall on C and H, and the energies' basis on other atoms.", "energies": "Single points on those structures, each with a search for lower electronic states, in x2c-TZVPPall (quadruple zeta from K on) with added diffuse functions, and with no counterpoise correction. Open shells are unrestricted, and so is a singlet where that lowers it. Each species has the spin that is lowest in ωB97M-V, which is the main method. ωB97M(2) is a double hybrid.", "CCSD(T)": "On restricted Hartree–Fock orbitals, in x2c-TZVPPall, plus MP2's change on going to x2c-QZVPPall with added diffuse functions. Hf to Hg instead have cc-pwCVTZ-PP and cc-pwCVQZ-PP, with core potentials. The valence is correlated, with any shells just under it, and the rest is frozen. It isn't extrapolated to a complete basis.", "thermal_terms": "An ideal gas at 1 bar, of rigid rotors with PBE0-D3(BJ)'s unscaled harmonic vibrations. The entropy of modes under about 100 cm⁻¹ is damped by Grimme's formula. Only one conformer counts, so entropies and free energies of floppy molecules are rough. All the methods share these terms, and the spin–orbit shift.", "charges_and_bond_orders": "Intrinsic charges and spin populations come from the DFT code's own form of intrinsic atomic orbitals, and bond orders are Wiberg–Mayer indices in similar orbitals.", "spin_orbit_coupling": "Only degenerate radicals' first-order lowering is counted, from their PBE0 orbitals, or for a free atom from the DFT code's built-in PBE atom."}, "check_against_measurements": "This kind of step is unchecked, as the check had no such case. On 16 measured enthalpies of reductive elimination (of H2, CH4, SiH4 or a halogen, mostly from groups 13 and 14), ωB97M-V is off by a mean of 11 kJ/mol (3.7%), and passes the marks that were set beforehand.", "check_of_the_search": "Of 139 random reactions that were searched again, with 2.5 times the effort and other random starts, 0 of 263 species and 2 of 32 saddles came out over 4 kJ/mol lower. The largest fall in a barrier was 41 kJ/mol (13%). The reaction enthalpies moved by a mean of 0.1 kJ/mol (0.04%). That leaves out 1 whose repeat hadn't ended.", "products_less_reactants": {"enthalpy_at_298_K_kJ_per_mol": {"ωB97M-V": 185.8, "PBE0-D3(BJ)": 187.1, "r²SCAN-D4": 188.0, "ωB97M(2)": 185.7, "CCSD(T)": 190.1}, "agreement": "The 5 values agree on its sign. They span 4 kJ/mol, or 2% of ωB97M-V's.", "its_parts_kJ_per_mol": {"ωB97M-V electronic energy": 206.6, "spin–orbit shift": 0.0, "PBE0-D3(BJ) zero-point energy": -25.4, "heating to 298 K": 4.7}, "PBE0-D3(BJ)_entropy_at_298_K_J_per_mol_K": 152, "ωB97M-V_Gibbs_energy_at_1_bar_kJ_per_mol": {"298 K": 140, "500 K": 109, "700 K": 79}, "D3(BJ)_dispersion's_part_of_PBE0's_value_kJ_per_mol": 6.9}, "barrier": {"path": "One step, in the reactant's spin, in which a hydrogen moves from the ligand's β carbon to the centre, through a four-membered ring. No other mechanism was searched, and one may be faster.", "search": "It's the lowest found in 16 tries with the learned potential OrbMol-v2, refined in PBE0-D3(BJ). It was followed downhill to both sides in PBE0-D3(BJ) too.", "check_against_measurements": "This reaction counts as unchecked, as the check had too few cases like it. A check on 9 measured activation energies (of β-hydride elimination from alkyls of B, Al and Ga, and of the decay of SiH4, Si2H6 and GeH4) missed its marks, as only 5 gave a saddle in PBE0. With ωB97M-V added for such saddles, 9 of the same cases give one, and ωB97M-V is off by a mean of 10 kJ/mol (6.3%), and most on Si2H6, whose saddle lies under its products. Its changes between like molecules are 83% off, and too few are clear for a verdict.", "notes": ["In enthalpy the saddle lies below the separate products, so parting those takes more than this barrier."], "from_the_separate_reactants_to_the_saddle_without_tunnelling": {"enthalpy_at_298_K_kJ_per_mol": {"ωB97M-V": 126.3, "PBE0-D3(BJ)": 121.3, "r²SCAN-D4": 112.1, "ωB97M(2)": 131.6, "CCSD(T)": 136.3}, "agreement": "The 5 values agree on its sign. They span 24 kJ/mol, or 19% of ωB97M-V's.", "its_parts_kJ_per_mol": {"ωB97M-V electronic energy": 143.3, "spin–orbit shift": 0.0, "PBE0-D3(BJ) zero-point energy": -16.6, "heating to 298 K": -0.4}, "PBE0-D3(BJ)_entropy_at_298_K_J_per_mol_K": -4, "ωB97M-V_Gibbs_energy_at_1_bar_kJ_per_mol": {"298 K": 128, "500 K": 128, "700 K": 129}, "D3(BJ)_dispersion's_part_of_PBE0's_value_kJ_per_mol": -1.7}, "saddle_in_PBE0-D3(BJ)": {"imaginary_wavenumber_cm⁻¹": 268, "breaking": [{"bond": "C–H", "length_Å": 2.129, "order": 0.1}, {"bond": "Al–O", "length_Å": 1.934, "order": 0.38}], "forming": [{"bond": "Al–H", "length_Å": 1.648, "order": 0.72}], "moving_hydrogen's_intrinsic_charge_e": -0.27, "centre's_intrinsic_charge_e": 0.66, "atoms_Å": "Al 0.000 0.000 0.000; H -1.017 -1.220 -0.007; H -0.387 1.471 0.457; C 2.890 0.864 -1.445; C 1.840 -0.180 -1.608; C 2.264 -1.588 -1.850; O 0.649 0.158 -1.816; H 2.463 1.776 -1.032; H 3.720 0.512 -0.837; H 3.272 1.087 -2.449; H 1.513 -0.443 0.480; H 3.110 -1.869 -1.226; H 1.430 -2.270 -1.706; H 2.581 -1.647 -2.898"}}, "rates": {"method": "Transition-state theory for this one path, with no tunnelling or recrossing. It's capped where the step or its reverse would outrun the collisions of hard spheres 5 Å across. It's the forward rate alone, in the high-pressure limit, so a small molecule at a reactor's pressure can be far slower, and a surface far faster. The rates aren't checked against measurements, and an error of 10 kJ/mol changes one 8-fold at 300 °C. The methods share their entropies, whose error can be tenfold too, and isn't in the spread.", "200 °C": {"log10_of_the_rate_per_s": {"ωB97M-V": -2.6, "PBE0-D3(BJ)": -2.7, "r²SCAN-D4": -2.8, "ωB97M(2)": -2.6, "CCSD(T)": -3.1}, "spread_across_methods_in_powers_of_ten": 0.5, "in_ωB97M-V": {"set_by": "the products' parting", "ΔH_kJ_per_mol": 186, "log10_of_the_prefactor_of_exp(−ΔH/RT)_per_s": 17.9}}, "300 °C": {"log10_of_the_rate_per_s": {"ωB97M-V": 0.9, "PBE0-D3(BJ)": 0.8, "r²SCAN-D4": 0.7, "ωB97M(2)": 0.9, "CCSD(T)": 0.5}, "spread_across_methods_in_powers_of_ten": 0.5, "in_ωB97M-V": {"set_by": "the products' parting", "ΔH_kJ_per_mol": 185, "log10_of_the_prefactor_of_exp(−ΔH/RT)_per_s": 17.8}}, "400 °C": {"log10_of_the_rate_per_s": {"ωB97M-V": 3.2, "PBE0-D3(BJ)": 3.3, "r²SCAN-D4": 3.2, "ωB97M(2)": 2.7, "CCSD(T)": 2.4}, "spread_across_methods_in_powers_of_ten": 0.9, "in_ωB97M-V": {"set_by": "the saddle", "ΔH_kJ_per_mol": 126, "log10_of_the_prefactor_of_exp(−ΔH/RT)_per_s": 13.0}}}, "species": [{"species": "AlH2(OiPr)", "name": "dihydrido(isopropoxo)aluminium", "formula": "C3H9AlO", "spin": "singlet", "starts_relaxed": {"by the learned potential": 32, "by DFT, until clearly higher": 3}, "in_PBE0-D3(BJ)": {"bonds_to_the_centre": [{"ligand": "H", "count": 2, "distances_Å": {"Al–H": 1.584}, "bond_order": 0.89, "relaxed_force_constant_N_per_m": 211, "ligand's_intrinsic_charge_e": -0.25}, {"ligand": "OiPr", "count": 1, "distances_Å": {"Al–O": 1.687}, "bond_order": 0.84, "relaxed_force_constant_N_per_m": 408, "ligand's_intrinsic_charge_e": -0.48}], "angles_degrees": {"H–Al–H": [125], "H–Al–O": [117, 119]}, "centre's_charge_e": {"intrinsic": 0.96, "Bader": 2.31}, "dipole_moment_D": 0.94, "highest_filled_level_eV": -8.03, "orbital_gap_eV": 6.99, "zero_point_energy_kJ_per_mol": 293.1, "entropy_at_298_K_J_per_mol_K": 351, "strongest_harmonic_infrared_bands_[cm⁻¹,km/mol]": [[610, 215], [776, 256], [1201, 141], [1919, 146], [1956, 185]], "atoms_Å": "Al 0.000 0.000 0.000; H 0.021 -0.621 1.457; H -1.295 0.211 -0.872; C 3.324 1.866 -0.152; C 2.793 0.449 -0.233; C 3.622 -0.413 -1.164; O 1.461 0.479 -0.693; H 2.720 2.467 0.530; H 4.356 1.875 0.204; H 3.292 2.333 -1.139; H 2.826 0.006 0.774; H 4.661 -0.458 -0.831; H 3.229 -1.431 -1.201; H 3.598 0.000 -2.175"}}, {"species": "AlH3", "name": "aluminium trihydride", "formula": "H3Al", "spin": "singlet", "starts_relaxed": {"by the learned potential": 16, "by DFT, until clearly higher": 3}, "in_PBE0-D3(BJ)": {"bonds_to_the_centre": [{"ligand": "H", "count": 3, "distances_Å": {"Al–H": 1.584}, "bond_order": 0.93, "relaxed_force_constant_N_per_m": 212, "ligand's_intrinsic_charge_e": -0.23}], "angles_degrees": {"H–Al–H": [120]}, "centre's_charge_e": {"intrinsic": 0.7, "Bader": 2.22}, "dipole_moment_D": 0.0, "highest_filled_level_eV": -8.57, "orbital_gap_eV": 6.8, "zero_point_energy_kJ_per_mol": 48.1, "entropy_at_298_K_J_per_mol_K": 208, "strongest_harmonic_infrared_bands_[cm⁻¹,km/mol]": [[702, 324], [785, 414], [1927, 516]], "atoms_Å": "Al 0.000 0.000 0.000; H 0.311 0.949 -1.230; H 1.128 -0.303 1.071; H -1.438 -0.645 0.160"}}, {"species": "Me2CO", "name": "acetone", "formula": "C3H6O", "smiles": "CC(C)=O", "spin": "singlet"}], "run_times": ["search over shapes, conformers and spins, with the learned potential OrbMol-v2, 3 runs (4 to 14 atoms): 11 to 57 s each on 4 vCPUs (AMD EPYC, Intel Xeon).", "PBE0-D3(BJ) relaxations and vibrations, in the DFT code, 3 runs (4 to 14 atoms): 15 to 137 s each on 4 vCPUs (AMD EPYC).", "single points in four functionals, with PBE0's charges and bond orders, in the DFT code, 4 runs (4 to 14 atoms): 12 to 86 s each on 4 vCPUs (AMD EPYC).", "CCSD(T) in a triple-zeta basis, and MP2 in a quadruple-zeta one, in the DFT code, 2 runs (14 atoms): 42 to 43 s each on 16 vCPUs (AMD EPYC).", "CCSD(T) in a triple-zeta basis, and MP2 in a quadruple-zeta one, in the DFT code (4 atoms): 5 s on 4 vCPUs (AMD EPYC).", "CCSD(T) in a triple-zeta basis, and MP2 in a quadruple-zeta one, in the DFT code (10 atoms): 11 s on 8 vCPUs (AMD EPYC).", "search for the saddle point, with the learned potential OrbMol-v2 (14 atoms): 315 s on 4 vCPUs (AMD EPYC).", "PBE0-D3(BJ) saddle search and vibrations, in the DFT code (14 atoms): 336 s on 4 vCPUs (AMD EPYC)."]}